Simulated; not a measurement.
{"formula": "KInTe2", "space_group": "I4/mcm", "property": "band gap", "method": {"name": "HSE06, without phonons or spin–orbit coupling, but for the values that name the coupling", "program": "dft", "known_error": "In our tests on 150 semiconductors to which it gave 1 to 4 eV, HSE06 missed the measured gap by 0.3 eV on average, and was up to about 1 eV too narrow in ionic ones."}, "notes": ["HSE06's band edges were sought on its k-mesh, at points where the ground state's bands lie at or near their edges, and where its own levels pointed to a narrower gap. So a place that symmetry doesn't fix is usually taken from those bands, and is only rough.", "The change that spin–orbit coupling makes to the gap is from HSE06 made self-consistent with it.", "In our tests on 16 gaps under 4 eV, HSE06 with the coupling was 0.2 eV narrower than measured on average, and it can be 1 eV narrower in an ionic crystal.", "Coordinates of k are in the reciprocal axes of the conventional cell."], "structure": {"cell": {"a": 8.603, "c": 7.329}, "sites": [["K", "4a", 0, 0, 0.25], ["In", "4b", 0, 0.5, 0.25], ["Te", "8h", 0.1769, 0.6769, 0]], "relaxed_in": "r²SCAN+rVV10", "starting_structure": "a measured one from the Crystallography Open Database"}, "values": {"band_gap_eV": 1.72, "gap_type": "indirect", "valence_top_at": "near k = (0.23, 0.23, 0)", "conduction_bottom_at": "zone-boundary point k = (1, 0, 0)", "least_direct_gap_eV": 1.99, "least_direct_gap_at": "zone-boundary point k = (1, 0, 0)", "band_gap_with_spin_orbit_eV": 1.57, "least_direct_gap_with_spin_orbit_eV": 1.97}, "ground_state": {"method": "r²SCAN+rVV10", "program": "dft", "energy_above_hull_meV_per_atom": 0, "band_gap_eV": 1.31, "band_gap_with_spin_orbit_eV": 1.19, "magnetic_order": "none"}, "run_times": {"this_property": ["HSE06 single point with band energies, 2 runs (8 atoms): 17 s (3×3×3 k-mesh, bands at 3 k-points) and 29 s (4×4×4 k-mesh, bands at 5 k-points) on 16 vCPUs (Intel Xeon).", "HSE06+SOC single point with band energies (8 atoms, 3×3×3 k-mesh, bands at 3 k-points): 2.8 min on 16 vCPUs (Intel Xeon).", "Together these used 57 vCPU-minutes."]}}